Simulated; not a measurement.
{"formula": "BaMnCl6", "space_group": "C2/c", "property": "orbital make-up of the electronic states", "method": {"name": "r²SCAN+U+rVV10 (U = 1.7 eV on Mn), with Löwdin's projections of the states", "program": "our DFT code", "known_error": "In our tests on eleven compounds of Cr to Ni, VASP's U, which acts on other orbitals than our DFT code's, gave the d states 1 to 9 points more of the valence edge, in one made the lowest empty state another band's, and moved the d states' centre up by up to 0.4 eV and the anion's p down by up to 0.6 in the five where those were compared, while another choice of orbitals often changes a share by 10 to 60% of itself."}, "notes": ["Our DFT code projects the states on free atoms' orbitals, made orthogonal by Löwdin's method, and our own script averages over energy, so counts and shares are approximate.", "A shell's centre is the mean energy of the middle 80% of its filled states, over all its element's atoms, and its marks are the means around their 10% and 90% points. Its count includes its share of the bonds, so a formally empty shell has one too.", "Energies are from the valence-band top, and states are counted down to −12 eV, or −17 for Ba 5p and Cl 3p. A shell may have gaps between its marks, so its centre is a mean and needn't be a level. Weight in a distant band can pull a mark far out, and the centre too.", "The U lowers the filled states of the shell that it acts on and raises the empty ones, so these figures depend on its size.", "The shares of the highest filled and the lowest empty state are means over any states that are degenerate with them. Those within 0.3 eV can differ, since a flatter band nearby can outweigh that state.", "The rest of the states lies in shells that aren't named, such as most elements' outer s, or in no orbital, as between the atoms. Most metals' empty p shells aren't projected on, so their neighbours' counts and shares take in part of that weight.", "The empty d shell of Ba is projected on for the shares, and not for the counts.", "The d shell of Ba is wide enough to take in part of the neighbours' states, so its weight in the filled states can be too high.", "These states are calculated without spin–orbit coupling, which would split Ba 5p.", "The remaining notes are on the crystal's structure and ground state.", "In our tests on five chlorides and bromides, the gap in r²SCAN with a U was up to 1.5 eV too narrow.", "r²SCAN+U+rVV10 can choose the wrong magnetic order, or give one to a crystal that really has none."], "caution": "The crystal's structure or ground state is in some doubt; see the notes after the results.", "structure": {"cell": {"a": 9.534, "b": 8.652, "c": 10.222, "beta": 91.07}, "sites": [["Ba", "4e", 0, 0.5253, 0.25], ["Mn", "4c", 0.25, 0.25, 0], ["Cl", "8f", 0.0215, 0.1967, 0.9499], ["Cl", "8f", 0.2042, 0.2288, 0.2197], ["Cl", "8f", 0.2, 0.5095, 0.0031]], "relaxed_in": "r²SCAN+U+rVV10 (U = 1.7 eV on Mn)", "starting_structure": "a calculated one from the Alexandria database"}, "values": {"filled_shells": {"Ba 5p": {"electrons_per_atom": 6.0, "centre_eV": -10.69, "lower_mark_eV": -10.9, "upper_mark_eV": -10.6}, "Mn 3d": {"electrons_per_atom": 5.0, "centre_eV": -3.8, "lower_mark_eV": -4.6, "upper_mark_eV": -1.7}, "Cl 3p": {"electrons_per_atom": 5.5, "centre_eV": -1.61, "lower_mark_eV": -3.5, "upper_mark_eV": -0.3}}, "shares_within_0.3_eV_of_the_valence_band_top_percent": {"Cl 3p": 98, "Mn 3d": 1, "Ba 5d": 1, "the rest": 1}, "shares_within_0.3_eV_of_the_conduction_band_bottom_percent": {"Cl 3p": 60, "Mn 3d": 36, "Ba 5d": 1, "the rest": 3}, "shares_of_the_highest_filled_state_percent": {"Cl 3p": 98, "Mn 3d": 1, "the rest": 1}, "shares_of_the_lowest_empty_state_percent": {"Cl 3p": 57, "Mn 3d": 38, "Ba 5d": 1, "the rest": 4}, "other_spins_edge_below_the_valence_band_top_eV": 0.01, "other_spins_edge_above_the_conduction_band_bottom_eV": 1.93, "top_and_bottom_have_opposite_spins": false}, "ground_state": {"method": "r²SCAN+U+rVV10", "program": "our DFT code", "energy_above_hull_meV_per_atom": 0, "magnetic_order": "ferromagnetic", "kind_of_order_is_decided_in_this_method": false}, "notes_on_the_results": {"notes": ["The highest energy at which Ba 5p holds most of the states is −10.54 eV, and the next band begins 5.85 eV above that.", "The remaining notes are on the crystal's structure and ground state.", "The magnetic order is undecided, since the lowest states are too close to rank with confidence.", "The gap depends on the order: in r²SCAN+U+rVV10 and on the same k-points, another state, with opposed spins and no net moment, has a gap that is 0.08 eV wider."]}, "run_times": {"this_property": ["Our DFT code, r²SCAN+U+rVV10 single point with density of states, 2 runs (16 atoms, 48 k-points, 486-point k-mesh for the density of states, spin-polarised): 57 s to 2.5 min each on 16 vCPUs.", "Of these, the runs added for the analysis of the shells (methods run: r²SCAN+U+rVV10) used 15 vCPU-minutes.", "Of these, the runs added for the analysis of the band edges (methods run: r²SCAN+U+rVV10) used 39 vCPU-minutes.", "A calculation may also rest on runs that weren't added for it."]}}